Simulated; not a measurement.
{"formula": "SrMg4AgZn2", "space_group": "R-3m", "property": "plasma frequency and Fermi velocity", "method": {"name": "r²SCAN", "program": "The DFT code and BoltzTraP2 26.3.1", "known_error": "In our tests on 28 metals, its plasma frequencies missed the measured ones by 13% in the median and were mostly too high, most of all in the magnets Fe and FeSn, at 1.7 and 2.6 times the measured."}, "notes": ["BoltzTraP2 interpolated the bands from 319 irreducible k-points. The sums over the Fermi surface are at 300 K, without spin–orbit coupling. The plasma frequency is Drude's, unscreened. All electrons are taken to have one mean free path λ, which isn't calculated. Correlations that make electrons heavier are left out."], "structure": {"cell": {"a": 4.661, "c": 29.308}, "sites": [["Sr", "3a", 0, 0, 0], ["Mg", "6c", 0, 0, 0.1349], ["Mg", "6c", 0, 0, 0.4095], ["Ag", "3b", 0, 0, 0.5], ["Zn", "6c", 0, 0, 0.2439]], "relaxed_in": "r²SCAN", "starting_structure": "a calculated one from the Alexandria database"}, "values": {"plasma_frequency_eV": 5.41, "rms_fermi_velocity_1e5_m_per_s": 8.1, "resistivity_times_mean_free_path_1e-16_ohm_m2": 14.4, "lowest_plasma_frequency_eV": 3.44, "highest_plasma_frequency_eV": 6.17, "resistivity_times_mean_free_path_along_best_axis_1e-16_ohm_m2": 11.7, "resistivity_times_mean_free_path_along_worst_axis_1e-16_ohm_m2": 27.1}, "ground_state": {"method": "r²SCAN", "program": "dft", "energy_above_hull_meV_per_atom": 101, "magnetic_order": "none"}, "notes_on_the_results": {"notes": ["The plasma frequency is 6.17 eV in the ab plane and 3.44 along c, with a root mean square of 5.41. On their own k-mesh, these sums have 0.39 states per eV and atom at the Fermi level.", "The resistivity times λ is 11.7 × 10⁻¹⁶ Ω m² in the ab plane and 27.1 along c, with a harmonic mean of 14.4."]}, "run_times": {"this_property": ["r²SCAN single point with band energies (8 atoms, 338 k-points, bands at 50 k-points): 21 s on 4 vCPUs (Intel Xeon).", "r²SCAN single point with band energies, 4 runs (8 atoms, 338 k-points): from 14 s (bands at 144 k-points) to 25 s (bands at 320 k-points) on 16 vCPUs (Intel Xeon), summing to 85 s.", "BoltzTraP2, band interpolation and Boltzmann transport, 3 runs (8 atoms, 6 bands): from 8 s (319 irreducible k-points) to 9 s (144 irreducible k-points) on 4 vCPUs (AMD EPYC), summing to 26 s.", "Together these used 26 vCPU-minutes."]}}